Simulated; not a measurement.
{"formula": "Y4Rh9Si5", "space_group": "R-3m", "property": "orbital make-up of the electronic states", "method": {"name": "r²SCAN, with Löwdin's projections of the states", "program": "our DFT code", "known_error": "In our tests on 61 crystals, our DFT code and VASP agreed within 0.05 eV on a centre and 1 point on a share nine times in ten, but another choice of orbitals often changes a share by 10 to 60% of itself, and typically moves a centre by 0.1 eV, or by 0.3 for an early metal's d and 0.7 for a metal's p."}, "notes": ["Our DFT code projects the states on free atoms' orbitals, made orthogonal by Löwdin's method, and our own script averages over energy, so counts and shares are approximate.", "A shell's centre is the mean energy of the middle 80% of its filled states, over all its element's atoms, and its marks are the means around their 10% and 90% points. Its count includes its share of the bonds, so a formally empty shell has one too.", "Energies are from the Fermi level, and states are counted down to −12 eV, or −17 for Y 4d and Si 3p. A shell may have gaps between its marks, so its centre is a mean and needn't be a level. Weight in a distant band can pull a mark far out, and the centre too.", "Densities of states are of both spins, and are converged to about 5%, except beside narrow peaks and in dips. Those at the Fermi level are averaged over about 0.1 eV, so beside a steep edge they take in its tail.", "The rest of the states lies in shells that aren't named, such as most elements' outer s, or in no orbital, as between the atoms. Most metals' empty p shells aren't projected on, so their neighbours' counts and shares take in part of that weight.", "The d shell of Y is wide enough to take in part of the neighbours' states, so its weight in the filled states and at the Fermi level can be too high."], "values": {"filled_shells": {"Y 4d": {"electrons_per_atom": 2.0, "centre_eV": -2.65, "lower_mark_eV": -6.2, "upper_mark_eV": -0.6}, "Rh 4d": {"electrons_per_atom": 8.4, "centre_eV": -3.01, "lower_mark_eV": -5.3, "upper_mark_eV": -1.2}, "Si 3p": {"electrons_per_atom": 2.7, "centre_eV": -4.23, "lower_mark_eV": -6.3, "upper_mark_eV": -1.0}}, "states_at_the_fermi_level_per_eV_per_atom": 0.43, "mean_states_per_eV_per_atom_in_ranges_from_the_fermi_level": {"−1.5 to 0 eV": 0.61, "−0.3 to 0 eV": 0.37, "0 to 0.3 eV": 0.33, "0 to 1.5 eV": 0.51}, "shares_at_the_fermi_level_percent": {"Rh 4d": 38, "Y 4d": 23, "Si 3p": 18, "the rest": 22}, "states_at_the_fermi_level_per_eV_per_atom_of_its_element": {"Y 4d": 0.45, "Rh 4d": 0.33, "Si 3p": 0.28}}, "structure": {"cell": {"a": 5.507, "c": 33.471}, "sites": [["Y", "6c", 0, 0, 0.3512], ["Y", "6c", 0, 0, 0.4489], ["Rh", "9d", 0.5, 0, 0.5], ["Rh", "18h", 0.1663, 0.8337, 0.9414], ["Si", "3a", 0, 0, 0], ["Si", "6c", 0, 0, 0.1118], ["Si", "6c", 0, 0, 0.2216]], "relaxed_in": "r²SCAN", "starting_structure": "a calculated one from the Materials Project"}, "ground_state": {"method": "r²SCAN", "program": "our DFT code", "energy_above_hull_meV_per_atom": 27, "magnetic_order": "none"}, "notes_on_the_results": {"notes": ["Within 1.5 eV of the Fermi level the density of states, per eV and atom and averaged over about 0.1 eV, is highest (1.38) at the lower end of that range. Within 1.5 eV of the Fermi level it is lowest (0.25) at +0.30 eV."]}, "run_times": {"this_property": ["Our DFT code, r²SCAN single point with density of states (18 atoms, 8×8×8 k-mesh, 14×14×14 k-mesh for the density of states): 64 s on 16 vCPUs (AMD EPYC)."]}}